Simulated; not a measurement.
{"formula": "Sr3LaMn4O12", "space_group": "Pmm2", "property": "electric field gradients and quadrupole couplings", "method": {"name": "r²SCAN+U (U = 1.7 eV on Mn)", "program": "dft", "known_error": "In our tests on 74 crystals, none a known magnet or with a U, 83 quadrupole couplings lay typically 10% from the measured ones, but small ones can be far off, and in four salts with nearly degenerate d orbitals Fe's Mössbauer splittings were mostly 1.6 to 3 times too large."}, "notes": ["The gradients are for atoms at rest. Vzz is the tensor's principal value of largest size. A coupling is the size of eQVzz/h, for the isotope's tabulated quadrupole moment Q (Stone, IAEA, INDC(NDS)-0833, 2021). A site's number counts its element's sites in the structure's order.", "The gradients are those of the magnetic state, whose order, uneven filling of the orbitals or slight distortion can give a site a gradient or an asymmetry that the structure's symmetry forbids. Where it makes a site's atoms differ, the largest is given. An NQR line leaves out the hyperfine field of that order, which would split it.", "The remaining notes are on the crystal's structure and ground state.", "r²SCAN+U can choose the wrong magnetic order, or give one to a crystal that really has none."], "caution": "Some of these results are doubtful; see the notes after them.", "structure": {"cell": {"a": 5.448, "b": 7.564, "c": 5.464}, "sites": [["Sr", "1a", 0, 0, 0], ["Sr", "1b", 0, 0.5, 0.0014], ["Sr", "1c", 0.5, 0, 0.5022], ["La", "1d", 0.5, 0.5, 0.5057], ["Mn", "2g", 0, 0.2483, 0.502], ["Mn", "2h", 0.5, 0.2482, 0.0026], ["O", "1a", 0, 0, 0.4771], ["O", "1b", 0, 0.5, 0.5255], ["O", "1c", 0.5, 0, 0.0262], ["O", "1d", 0.5, 0.5, 0.9743], ["O", "4i", 0.2525, 0.2428, 0.7498], ["O", "4i", 0.2542, 0.2672, 0.2565]], "relaxed_in": "r²SCAN+U (U = 1.7 eV on Mn)", "starting_structure": "a calculated one from the Materials Project"}, "values": {"sites": {"Sr1": {"Vzz_1e21_V_per_m2": 1.12, "asymmetry": 0.52, "isotope": "87Sr", "quadrupole_coupling_size_MHz": 8.27, "highest_NQR_line_MHz": 1.35}, "Sr2": {"Vzz_1e21_V_per_m2": -0.66, "asymmetry": 0.41, "isotope": "87Sr", "quadrupole_coupling_size_MHz": 4.87, "highest_NQR_line_MHz": 0.8}, "Sr3": {"Vzz_1e21_V_per_m2": 0.36, "asymmetry": 0.9, "isotope": "87Sr", "quadrupole_coupling_size_MHz": 2.65, "highest_NQR_line_MHz": 0.411}, "La": {"Vzz_1e21_V_per_m2": 1.81, "asymmetry": 0.53, "isotope": "139La", "quadrupole_coupling_size_MHz": 9.03, "highest_NQR_line_MHz": 1.88}, "Mn1": {"Vzz_1e21_V_per_m2": 1.0, "asymmetry": 0.23, "Vzz_axis": "along b (towards a neighbouring O)", "isotope": "55Mn", "quadrupole_coupling_size_MHz": 7.95, "highest_NQR_line_MHz": 2.36}, "Mn2": {"Vzz_1e21_V_per_m2": 1.03, "asymmetry": 0.39, "Vzz_axis": "along b (towards a neighbouring O)", "isotope": "55Mn", "quadrupole_coupling_size_MHz": 8.2, "highest_NQR_line_MHz": 2.39}, "O1": {"Vzz_1e21_V_per_m2": 10.7, "asymmetry": 0.04, "isotope": "17O", "quadrupole_coupling_size_MHz": 6.59, "highest_NQR_line_MHz": 1.98}, "O2": {"Vzz_1e21_V_per_m2": 10.2, "asymmetry": 0.27, "isotope": "17O", "quadrupole_coupling_size_MHz": 6.33, "highest_NQR_line_MHz": 1.87}, "O3": {"Vzz_1e21_V_per_m2": 10.7, "asymmetry": 0.05, "isotope": "17O", "quadrupole_coupling_size_MHz": 6.61, "highest_NQR_line_MHz": 1.98}, "O4": {"Vzz_1e21_V_per_m2": 10.1, "asymmetry": 0.26, "isotope": "17O", "quadrupole_coupling_size_MHz": 6.27, "highest_NQR_line_MHz": 1.86}, "O5": {"Vzz_1e21_V_per_m2": 11.6, "asymmetry": 0.14, "isotope": "17O", "quadrupole_coupling_size_MHz": 7.18, "highest_NQR_line_MHz": 2.15}, "O6": {"Vzz_1e21_V_per_m2": 11.3, "asymmetry": 0.17, "isotope": "17O", "quadrupole_coupling_size_MHz": 7.02, "highest_NQR_line_MHz": 2.09}}}, "ground_state": {"method": "r²SCAN+U", "program": "dft", "energy_above_hull_meV_per_atom": 10, "magnetic_order": "antiferromagnetic"}, "notes_on_the_results": {"notes": ["At Mn1, a coarser mesh of k-points changes the gradient by 6%.", "At Mn2, a coarser mesh of k-points changes the gradient by 5%.", "By Löwdin's projections, Mn1's d orbitals hold 5.00 electrons, and dxy + dx²−y² − (dxz + dyz)/2 − dz² is +0.09, with z along the axis of Vzz; Mn2's d orbitals hold 5.00 electrons, and dxy + dx²−y² − (dxz + dyz)/2 − dz² is +0.09, with z along the axis of Vzz. These counts move charge from anions to cations, so they compare only between sites with like neighbours, and to about 0.03 electron. A positive imbalance makes Vzz more positive, but uneven p orbitals, which aren't counted, often outweigh it.", "At Sr1, Sr2, Sr3, La, O1, O2, O3, O4, O5 and O6, a coarser mesh of k-points may change the gradient by up to a quarter, or by 0.04 × 10²¹ V/m² where it is small.", "Where the asymmetry is near 1, Vzz's sign and axis say little.", "The remaining notes are on the crystal's structure and ground state.", "The crystal's relaxation began in space group P2 with 20 atoms in the primitive cell, and ended within 0.03 Å of the higher symmetry of space group Pmm2.", "Against the structure on which the magnetic orders were first compared, the lowest one's relaxation strains the crystal by up to 1.1%.", "The electrons with a U may settle in several states, and this is the lowest that a search found in this cell.", "The crystal comes out as a metal with its U, which suits insulators: a U favours moments, and an order of charges or orbitals that would open a gap can be missed."]}, "run_times": {"this_property": ["r²SCAN+U single point with electric field gradients, 2 runs (20 atoms, spin-polarised): 2.1 min (392 k-points) and 2.2 min (840 k-points) on 16 vCPUs.", "r²SCAN+U single point (20 atoms, 400 k-points, spin-polarised): 1.7 min on 16 vCPUs (AMD EPYC).", "Together these used 95 vCPU-minutes."]}}